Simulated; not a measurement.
{"formula": "LaPt", "space_group": "Pnma", "property": "relaxed structure and formation energy", "method": {"name": "r²SCAN", "program": "our DFT code", "known_error": "On alloys and other crystals with few anions or none in our tests, it missed measured formation enthalpies by 0.05 eV per atom and volumes by 1.5% on average. Its competing phases and elements may have used any of our builds. Put on one zero, their energies agreed within 0.13 meV per atom in nine of ten, but about one magnetic run in fifty ended in another state."}, "notes": ["A learned potential took the relaxation's first steps, and DFT finished it. No distortion of lower symmetry was looked for, except any that an order of spins or orbitals brings, so the crystal may be unstable against one.", "The values with spin–orbit coupling rest on a further run, with no atom moved. All the others leave it out. In our tests on six compounds, our DFT code and VASP differed by 0.01 eV per atom on average in the coupling's effect on the formation energy.", "The hull is built from a list of measured and predicted phases of these elements, in the same method. Most of those were relaxed by a learned potential and then loosely by DFT, which in a few left the potential's cell as it was.", "In our tests the cohesive energies of 22 transition metals missed by 0.4 eV per atom on average, and a compound carries its elements' errors in proportion.", "The states at the Fermi level are averaged over about 0.1 eV.", "The formation energy is relative to double hcp La and fcc Pt."], "structure": {"cell": {"a": 7.537, "b": 4.615, "c": 5.81}, "sites": [["La", "4c", 0.184, 0.25, 0.1453], ["Pt", "4c", 0.0472, 0.25, 0.6598]], "relaxed_in": "r²SCAN", "before_relaxation": {"source": "a calculated one from the Alexandria database", "space_group": "Pnma", "cell": {"a": 7.514, "b": 4.634, "c": 5.838}, "sites": [["La", "4c", 0.1833, 0.25, 0.1451], ["Pt", "4c", 0.0463, 0.25, 0.6598]]}}, "values": {"formation_energy_eV_per_atom": -1.27, "energy_above_hull_meV_per_atom": 0, "cohesive_energy_eV_per_atom": 6.08, "band_gap_eV": 0.0, "states_at_fermi_level_per_eV_per_atom": 0.55, "unenhanced_sommerfeld_coefficient_mJ_per_K2_per_mol_of_atoms": 1.3, "density_g_per_cm3": 10.98, "volume_Å3_per_atom": 25.26, "magnetic_order": "none", "formation_energy_with_spin_orbit_eV_per_atom": -1.233, "band_gap_with_spin_orbit_eV": 0.0, "states_at_fermi_level_with_spin_orbit_per_eV_per_atom": 0.54, "dimensions_of_bonding": 3, "is_polar": false, "nearest_neighbours_Å": {"La–Pt": 3.0}, "neighbours": {"La": "7 Pt at 3.00 to 3.26 Å and 8 La (4 at 3.84, 2 at 3.96 and 2 at 3.98 Å)", "Pt": "7 La at 3.00 to 3.26 Å and 2 Pt at 3.05 Å"}, "lowest_mixture_of_other_formulas": [{"formula": "La6Pt5", "space_group": "C2/m", "share_of_atoms": 0.5, "formation_energy_eV_per_atom": -1.161, "structure_is_from": "Alexandria"}, {"formula": "La5Pt6", "space_group": "Cmmm", "share_of_atoms": 0.5, "formation_energy_eV_per_atom": -1.231, "structure_is_from": "Alexandria"}], "energy_above_that_mixture_meV_per_atom": -74}, "measured": ["Measured on LaPt (Cmcm): Sommerfeld coefficient 3 mJ/(K²·mol of atoms).", "Measured on LaPt (Cmcm): band gap 0 eV (a metal, no gap).", "Measured on LaPt (Cmcm): formation enthalpy -199 kJ/mol, or -1.03 eV/atom (298 K, high temperature calorimetry).", "Measured on LaPt (Cmcm): formation enthalpy -199 kJ/mol (298 K, high temperature calorimetry)."], "notes_on_the_results": {"notes": ["Another structure of this formula, one from the Materials Project in space group Cmcm, lies 3 meV per atom below the crystal, which counts as a tie, and has nearly the same volume.", "The relaxed crystal is itself among the listed phases, one built by analogy with a form of PrPt.", "No lower state came from starting with parallel spins."]}, "run_times": {"relaxation_and_ground_state": ["The learned potential PET-MAD, first guess at the structure, which DFT may not use (8 atoms): 17 s on 4 vCPUs (AMD EPYC).", "Our DFT code, r²SCAN single point, 5 runs (8 atoms): from 8 s (160 k-points, light settings) to 29 s (480 k-points) on 4 vCPUs (AMD EPYC), summing to 84 s.", "Our DFT code, r²SCAN relaxation, 2 runs (8 atoms, 5 steps): 11 s (200 k-points) and 16 s (480 k-points) on 16 vCPUs (AMD EPYC).", "Our DFT code, r²SCAN single point with band energies (8 atoms, 224 k-points, bands at 180 k-points): 8 s on 16 vCPUs (AMD EPYC).", "Our DFT code, r²SCAN single point with density of states (8 atoms, 108 k-points, 864-point k-mesh for the density of states): 8 s on 16 vCPUs (AMD EPYC).", "Our DFT code, r²SCAN+SOC single point with density of states (8 atoms, 108 k-points, 864-point k-mesh for the density of states): 32 s on 16 vCPUs (AMD EPYC).", "Together these used 27 vCPU-minutes."]}}